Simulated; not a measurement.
{"formula": "Zr2IrAs", "space_group": "P2_1/m", "property": "electric field gradients and quadrupole couplings", "method": {"name": "r²SCAN", "program": "dft", "known_error": "These runs use's own PAW data, which differ from the ground state's."}, "notes": ["The gradients are for atoms at rest. Vzz is the tensor's principal value of largest size. A coupling is the size of eQVzz/h, for the isotope's tabulated quadrupole moment Q (Stone, IAEA, INDC(NDS)-0833, 2021). A site's number counts its element's sites in the structure's order.", "Spin–orbit coupling is left out, which can move the gradients at and beside Ir. In our tests it moved some heavy elements' by next to nothing, and Bi's in Bi₂Se₃ by over half."], "caution": "Some of these results are doubtful; see the notes after them.", "structure": {"cell": {"a": 5.413, "b": 3.895, "c": 7.704, "beta": 109.44}, "sites": [["Zr", "2e", 0.1934, 0.25, 0.4164], ["Zr", "2e", 0.7344, 0.25, 0.939], ["Ir", "2e", 0.1242, 0.25, 0.7938], ["As", "2e", 0.617, 0.25, 0.2968]], "relaxed_in": "r²SCAN", "starting_structure": "a calculated one from the Alexandria database"}, "values": {"sites": {"Zr1": {"Vzz_1e21_V_per_m2": 2.7, "asymmetry": 0.42, "isotope": "91Zr", "quadrupole_coupling_size_MHz": 11.5, "highest_NQR_line_MHz": 3.33}, "Zr2": {"Vzz_1e21_V_per_m2": -4.2, "asymmetry": 0.33, "isotope": "91Zr", "quadrupole_coupling_size_MHz": 17.9, "highest_NQR_line_MHz": 5.25}, "Ir": {"Vzz_1e21_V_per_m2": -16.2, "asymmetry": 0.7, "Vzz_axis": "at 87° to its shortest bond (to As)", "isotope": "191Ir", "quadrupole_coupling_size_MHz": 319, "highest_NQR_line_MHz": 172}, "As": {"Vzz_1e21_V_per_m2": -3.07, "asymmetry": 0.23, "isotope": "75As", "quadrupole_coupling_size_MHz": 23.1, "highest_NQR_line_MHz": 11.7}}}, "ground_state": {"method": "r²SCAN", "program": "dft", "energy_above_hull_meV_per_atom": 55, "magnetic_order": "none"}, "notes_on_the_results": {"notes": ["By Löwdin's projections in the DFT code, Ir's d orbitals hold 7.97 electrons, and dxy + dx²−y² − (dxz + dyz)/2 − dz² is −0.07, with z along the axis of Vzz. These counts move charge from anions to cations, so they compare only between sites with like neighbours, and to about 0.03 electron. A positive imbalance makes Vzz more positive, but uneven p orbitals, which aren't counted, often outweigh it.", "The gradient at Ir is less sure than the known error says.", "At Zr1, Zr2 and As, a coarser mesh of k-points may change the gradient by up to a quarter, or by 0.04 × 10²¹ V/m² where it is small."]}, "run_times": {"this_property": ["r²SCAN single point with electric field gradients (8 atoms, 2,574 k-points): 87 s on 16 vCPUs (Intel Xeon).", "r²SCAN single point with electric field gradients on a coarser k-mesh as a check (8 atoms, 1,120 k-points): 2.6 min on 4 vCPUs (Intel Xeon).", "r²SCAN single point (8 atoms, 616 k-points): 14 s on 16 vCPUs (AMD EPYC).", "Together these used 37 vCPU-minutes."]}}